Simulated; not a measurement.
{"formula": "Ti5CuGa4", "space_group": "P4/mmm", "property": "electric field gradients and quadrupole couplings", "method": {"name": "r²SCAN", "program": "dft", "known_error": "In our tests on 74 crystals, none a known magnet or with a U, 83 quadrupole couplings lay typically 10% from the measured ones, but small ones can be far off, and in four salts with nearly degenerate d orbitals Fe's Mössbauer splittings were mostly 1.6 to 3 times too large."}, "notes": ["The gradients are for atoms at rest. Vzz is the tensor's principal value of largest size. A coupling is the size of eQVzz/h, for the isotope's tabulated quadrupole moment Q (Stone, IAEA, INDC(NDS)-0833, 2021). A site's number counts its element's sites in the structure's order.", "The remaining notes are on the crystal's structure and ground state.", "r²SCAN can give a metal moments that are too large, or that the real one lacks, and can choose the wrong order."], "caution": "Some of these results are doubtful; see the notes after them.", "values": {"sites": {"Ti1": {"Vzz_1e21_V_per_m2": 2.91, "asymmetry": 0.04, "isotope": "49Ti", "quadrupole_coupling_size_MHz": 17.4, "highest_NQR_line_MHz": 3.73}, "Ti2": {"Vzz_1e21_V_per_m2": 3.06, "asymmetry": 0.02, "isotope": "49Ti", "quadrupole_coupling_size_MHz": 18.3, "highest_NQR_line_MHz": 3.91}, "Ti3": {"Vzz_1e21_V_per_m2": 1.45, "asymmetry": 0.04, "isotope": "49Ti", "quadrupole_coupling_size_MHz": 8.66, "highest_NQR_line_MHz": 1.86}, "Cu": {"Vzz_1e21_V_per_m2": -3.7, "asymmetry": 0.03, "Vzz_axis": "along c", "isotope": "63Cu", "quadrupole_coupling_size_MHz": 19.7, "highest_NQR_line_MHz": 9.84}, "Ga1": {"Vzz_1e21_V_per_m2": -8.87, "asymmetry": 0.02, "isotope": "69Ga", "quadrupole_coupling_size_MHz": 36.7, "highest_NQR_line_MHz": 18.3}, "Ga2": {"Vzz_1e21_V_per_m2": -8.57, "asymmetry": 0.03, "isotope": "69Ga", "quadrupole_coupling_size_MHz": 35.4, "highest_NQR_line_MHz": 17.7}}}, "structure": {"cell": {"a": 2.791, "c": 19.521}, "sites": [["Ti", "1a", 0, 0, 0], ["Ti", "2g", 0, 0, 0.2033], ["Ti", "2g", 0, 0, 0.406], ["Cu", "1d", 0.5, 0.5, 0.5], ["Ga", "2h", 0.5, 0.5, 0.1016], ["Ga", "2h", 0.5, 0.5, 0.3043]], "relaxed_in": "r²SCAN", "starting_structure": "a calculated one from the Alexandria database"}, "ground_state": {"method": "r²SCAN", "program": "dft", "energy_above_hull_meV_per_atom": 31, "magnetic_order": "antiferromagnetic"}, "notes_on_the_results": {"notes": ["At Cu, a coarser mesh of k-points changes the gradient by 7%.", "By Löwdin's projections, Cu's d orbitals hold 9.64 electrons, and dxy + dx²−y² − (dxz + dyz)/2 − dz² is +0.02, with z along the axis of Vzz. These counts move charge from anions to cations, so they compare only between sites with like neighbours, and to about 0.03 electron. A positive imbalance makes Vzz more positive, but uneven p orbitals, which aren't counted, often outweigh it.", "At Ti1, Ti2, Ti3, Ga1 and Ga2, a coarser mesh of k-points may change the gradient by up to a quarter, or by 0.04 × 10²¹ V/m² where it is small.", "The gradients are those of the magnetic state, whose order, uneven filling of the orbitals or slight distortion can give a site a gradient or an asymmetry that the structure's symmetry forbids. Where it makes a site's atoms differ, the largest is given. Vzz runs from −3.70 to −3.22 at Cu. An NQR line leaves out the hyperfine field of that order, which would split it.", "The remaining notes are on the crystal's structure and ground state.", "In its magnetic order, a distortion strains the crystal by up to 0.3% and shifts atoms by up to 0.02 Å, which is averaged out in the structure that is given."]}, "run_times": {"this_property": ["r²SCAN single point with electric field gradients, 2 runs (40 atoms, spin-polarised): 2.3 min (96 k-points) and 4.6 min (168 k-points) on 16 vCPUs (AMD EPYC).", "r²SCAN single point (40 atoms, 256 k-points, spin-polarised): 8.1 min on 16 vCPUs (AMD EPYC).", "Together these used 4.0 vCPU-hours."]}}